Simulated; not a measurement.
{"formula": "K8CaTe6", "space_group": "I-42m", "property": "orbital make-up of the electronic states", "method": {"name": "r²SCAN+rVV10, with Löwdin's projections of the states", "program": "our DFT code", "known_error": "In our tests on 61 crystals, our DFT code and VASP agreed within 0.05 eV on a centre and 1 point on a share nine times in ten, but another choice of orbitals often changes a share by 10 to 60% of itself, and typically moves a centre by 0.1 eV, or by 0.3 for an early metal's d and 0.7 for a metal's p."}, "notes": ["Our DFT code projects the states on free atoms' orbitals, made orthogonal by Löwdin's method, and our own script averages over energy, so counts and shares are approximate.", "A shell's centre is the mean energy of the middle 80% of its filled states, over all its element's atoms, and its marks are the means around their 10% and 90% points. Its count includes its share of the bonds, so a formally empty shell has one too.", "Energies are from the Fermi level, and states are counted down to −17 eV. A shell may have gaps between its marks, so its centre is a mean and needn't be a level. Weight in a distant band can pull a mark far out, and the centre too.", "Densities of states are of both spins, and are converged to about 5%, except beside narrow peaks and in dips. Those at the Fermi level are averaged over about 0.1 eV, so beside a steep edge they take in its tail.", "The empty d shell of K isn't projected on, though those of Ca, Sr and Ba are. So the other atoms' figures take in part of that weight, and can read up to about a fifth higher than they would beside one of those three.", "The rest of the states lies in shells that aren't named, such as most elements' outer s, or in no orbital, as between the atoms. Most metals' empty p shells aren't projected on, so their neighbours' counts and shares take in part of that weight.", "The empty d shell of Ca is projected on for the shares, and not for the counts.", "The d shell of Ca is wide enough to take in part of the neighbours' states, so its weight at the Fermi level can be too high.", "These states are calculated without spin–orbit coupling, which would split Te 5p."], "values": {"filled_shells": {"K 3p": {"electrons_per_atom": 6.0, "centre_eV": -13.61, "lower_mark_eV": -13.8, "upper_mark_eV": -13.5}, "Te 5s": {"electrons_per_atom": 1.8, "centre_eV": -9.2, "lower_mark_eV": -10.7, "upper_mark_eV": -8.8}, "Te 5p": {"electrons_per_atom": 5.2, "centre_eV": -0.73, "lower_mark_eV": -2.1, "upper_mark_eV": -0.1}}, "states_at_the_fermi_level_per_eV_per_atom": null, "mean_states_per_eV_per_atom_in_ranges_from_the_fermi_level": {"−1.5 to 0 eV": 1.25, "−0.3 to 0 eV": 2.19, "0 to 0.3 eV": null, "0 to 1.5 eV": 0.024}, "shares_at_the_fermi_level_percent": {"Te 5p": 94, "Ca 3d": 2, "the rest": 4}, "states_at_the_fermi_level_per_eV_per_atom_of_its_element": null}, "structure": {"cell": {"a": 13.376, "c": 6.107}, "sites": [["K", "16j", 0.0892, 0.2743, 0.265], ["Ca", "2a", 0, 0, 0], ["Te", "4c", 0, 0.5, 0], ["Te", "8i", 0.148, 0.148, 0.7726]], "relaxed_in": "r²SCAN+rVV10", "starting_structure": "a calculated one from the Materials Project"}, "ground_state": {"method": "r²SCAN+rVV10", "program": "our DFT code", "energy_above_hull_meV_per_atom": 11, "magnetic_order": "none"}, "notes_on_the_results": {"notes": ["No value is given for the states at the Fermi level, or for the mean density of states from 0 to 0.3 eV, since the k-mesh may be too coarse for them.", "Within 1.5 eV of the Fermi level the density of states, per eV and atom and averaged over about 0.1 eV, is lowest (0.021) at +1.40 eV."]}, "run_times": {"this_property": ["Our DFT code, r²SCAN+rVV10 single point with density of states, 2 runs (15 atoms, 6×6×6 k-mesh, 12×12×12 k-mesh for the density of states): 2.7 to 4.9 min each on 16 vCPUs (Intel Xeon).", "Of these, the runs added for the analysis of the shells (methods run: r²SCAN+rVV10) used 43 vCPU-minutes.", "Of these, the runs added for the analysis of the Fermi level (methods run: r²SCAN+rVV10) used 79 vCPU-minutes.", "A calculation may also rest on runs that weren't added for it."]}}